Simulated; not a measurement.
{"formula": "Pt2Cu3Ga8", "space_group": "Cmmm", "property": "orbital make-up of the electronic states", "method": {"name": "r²SCAN, with Löwdin's projections of the states", "program": "our DFT code", "known_error": "In our tests on 61 crystals, our DFT code and VASP agreed within 0.05 eV on a centre and 1 point on a share nine times in ten, but another choice of orbitals often changes a share by 10 to 60% of itself, and typically moves a centre by 0.1 eV, or by 0.3 for an early metal's d and 0.7 for a metal's p."}, "notes": ["Our DFT code projects the states on free atoms' orbitals, made orthogonal by Löwdin's method, and our own script averages over energy, so counts and shares are approximate.", "A shell's centre is the mean energy of the middle 80% of its filled states, over all its element's atoms, and its marks are the means around their 10% and 90% points. Its count includes its share of the bonds, so a formally empty shell has one too.", "Energies are from the Fermi level, and states are counted down to −12 eV, or −17 for Ga 4s and Ga 4p. A shell may have gaps between its marks, so its centre is a mean and needn't be a level. Weight in a distant band can pull a mark far out, and the centre too.", "Densities of states are of both spins, and are converged to about 5%, except beside narrow peaks and in dips. Those at the Fermi level are averaged over about 0.1 eV, so beside a steep edge they take in its tail.", "The rest of the states lies in shells that aren't named, such as most elements' outer s, or in no orbital, as between the atoms. Most metals' empty p shells aren't projected on, so their neighbours' counts and shares take in part of that weight.", "These states are calculated without spin–orbit coupling, which would split Pt 5d."], "values": {"filled_shells": {"Pt 5d": {"electrons_per_atom": 8.9, "centre_eV": -4.19, "lower_mark_eV": -6.1, "upper_mark_eV": -2.3}, "Cu 3d": {"electrons_per_atom": 9.7, "centre_eV": -3.72, "lower_mark_eV": -4.8, "upper_mark_eV": -2.7}, "Ga 4s": {"electrons_per_atom": 1.1, "centre_eV": -6.86, "lower_mark_eV": -10.2, "upper_mark_eV": -1.7}, "Ga 4p": {"electrons_per_atom": 2.2, "centre_eV": -4.09, "lower_mark_eV": -8.8, "upper_mark_eV": -0.7}}, "states_at_the_fermi_level_per_eV_per_atom": 0.3, "mean_states_per_eV_per_atom_in_ranges_from_the_fermi_level": {"−1.5 to 0 eV": 0.33, "−0.3 to 0 eV": 0.31, "0 to 0.3 eV": 0.27, "0 to 1.5 eV": 0.26}, "shares_at_the_fermi_level_percent": {"Ga 4p": 60, "Ga 4s": 15, "Pt 5d": 9, "Cu 3d": 8, "the rest": 9}, "states_at_the_fermi_level_per_eV_per_atom_of_its_element": {"Pt 5d": 0.18, "Cu 3d": 0.099, "Ga 4s": 0.07, "Ga 4p": 0.29}}, "structure": {"cell": {"a": 8.174, "b": 12.706, "c": 3.976}, "sites": [["Pt", "4i", 0, 0.274, 0], ["Cu", "2a", 0, 0, 0], ["Cu", "4h", 0.2181, 0, 0.5], ["Ga", "4j", 0, 0.1456, 0.5], ["Ga", "4j", 0, 0.3986, 0.5], ["Ga", "8p", 0.2359, 0.13, 0]], "relaxed_in": "r²SCAN", "starting_structure": "a calculated one from the Alexandria database"}, "ground_state": {"method": "r²SCAN", "program": "our DFT code", "energy_above_hull_meV_per_atom": 52, "magnetic_order": "none"}, "notes_on_the_results": {"notes": ["Within 1.5 eV of the Fermi level the density of states, per eV and atom and averaged over about 0.1 eV, is highest (0.36) at the lower end of that range. Within 1.5 eV of the Fermi level it is lowest (0.22) at +0.80 eV."]}, "run_times": {"this_property": ["Our DFT code, r²SCAN single point with density of states (13 atoms, 225 k-points, 1,700-point k-mesh for the density of states): 85 s on 16 vCPUs (Intel Xeon)."]}}